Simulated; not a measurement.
{"formula": "CsLiTlSb", "space_group": "R3m", "property": "refractive index and optical absorption", "method": {"name": "r²SCAN+rVV10 by independent particles, moved to HSE06's gap, without excitons, local fields, phonons or spin–orbit coupling", "program": "dft", "known_error": "In our tests on 54 crystals with direct gaps over 1.2 eV, it missed the refractive index measured below the gap by 3% on average, while Abbe numbers were about a quarter too high, and absorption near the edge was often only half the measured."}, "notes": ["The onsets share the error of HSE06's gap. In our tests on 56 compounds of Tl, Pb or Bi, HSE06 without spin–orbit coupling missed the measured gap by 0.5 eV on average, and was usually too wide.", "Coordinates of k are in the reciprocal axes of the conventional cell.", "The remaining notes are on the crystal's structure and ground state.", "Without spin–orbit coupling, a narrow gap in r²SCAN+rVV10 of a compound of Sb, Te, Hg or Tl can be too wide as well as too narrow.", "With spin–orbit coupling a gap in r²SCAN+rVV10 is usually too narrow, so it needn't be nearer the real one than the gap without."], "caution": "Some of these results are doubtful; see the notes after them.", "structure": {"cell": {"a": 4.787, "c": 21.315}, "sites": [["Cs", "3a", 0, 0, 0], ["Li", "3a", 0, 0, 0.1969], ["Tl", "3a", 0, 0, 0.79], ["Sb", "3a", 0, 0, 0.5346]], "relaxed_in": "r²SCAN+rVV10", "starting_structure": "a calculated one from the Alexandria database"}, "values": {"refractive_index_at_long_wavelengths": 3.18, "electronic_permittivity": 10.1, "refractive_index_at_589_nm": 3.71, "refractive_index_at_589_nm_by_polarisation": {"across c": 4.05, "along c": 2.97}, "birefringence_at_long_wavelengths": 0.242, "birefringence_at_589_nm": 1.086, "abbe_number": null, "onset_of_direct_absorption_at_1_per_μm_eV": 1.2, "onset_above_band_gap_eV": 0.33, "onset_of_direct_absorption_at_10_per_μm_eV": 1.69, "direct_absorption_at_589_nm_per_μm": 31, "efficiency_of_an_ideal_solar_cell_0.5_μm_thick_by_direct_absorption_percent": 21.0}, "ground_state": {"method": "r²SCAN+rVV10", "program": "dft", "energy_above_hull_meV_per_atom": 15, "magnetic_order": "none"}, "notes_on_the_results": {"notes": ["Every transition is moved up by 0.15 eV, which makes the least direct gap 1.20 eV, as in HSE06. The band gap in HSE06 is 0.87 eV, and without phonons nothing is absorbed between the two.", "The transition across r²SCAN+rVV10's least direct gap, at a point near k = (0, 0.04, 1.49), is allowed: its Kane energy 2|p|²/m is 2.06 eV, as a mean over polarisations (0.59 across c and 5.0 along c).", "The polarisations' onsets lie close together: their spread, from where one reaches 1 per μm to where all do, is 0.05 eV.", "Up to 8 eV, the mean ε₂, smoothed by 0.1 eV, has peaks of 15 at 2.6 eV and 14 at 3.9 eV.", "Light of 589 nm lies above the direct gap, so the index there is the real part of a complex one, which we haven't tested and which can change fast with the wavelength. The mean index doesn't rise from 656 nm to 486, where it is 4.01 and 3.97, so it has no Abbe number.", "Sunlight (AM1.5G) offers 52.1 mA/cm² above the band gap of 0.87 eV, of which a film 500 nm thick on a mirror, with no reflection at its front, absorbs 39.5 by direct transitions. With only the radiative loss of a perfect absorber with that gap, a film's efficiency would be 21.0%.", "Spin–orbit coupling, which is left out, narrows the least direct gap by 0.35 eV, and may move the onsets by as much. A solar cell's efficiency could be far from this one."]}, "run_times": {"this_property": ["HSE06 single point with band energies (4 atoms, 108 k-points, bands at 6 k-points): 24 s on 16 vCPUs (Intel Xeon).", "r²SCAN+rVV10 single point with independent-particle optics (4 atoms, 256 k-points, 45 bands, k·p interpolation between the k-points): 40 s on 4 vCPUs (Intel Xeon).", "r²SCAN+rVV10 single point with independent-particle optics (4 atoms, 256 k-points, 1 k-point for the optics, 8 empty bands): 34 s on 4 vCPUs (Intel Xeon).", "Together these used 11 vCPU-minutes."]}}